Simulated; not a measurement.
{"formula": "Ag2GeF7", "space_group": "C2/c", "property": "magnetic ordering temperature, exchange couplings and magnons", "method": {"name": "r²SCAN fit to collinear orders' energies, with a classical Monte Carlo", "program": "The DFT code and UppASD 6.0.2", "known_error": "Our tests had too few crystals with such spins to give its error."}, "notes": ["Those differ slightly, which adds to the error of any difference between the runs, and can by itself fail a check.", "These values belong to the calculated collinear order, which may well not be the real one, and another order would have others.", "The model leaves out anisotropy, which can hold a collinear order against a small gain.", "The Curie–Weiss temperature is much rougher than an ordering temperature, and can have the wrong sign where couplings compete.", "A coupling's neighbours are the number of such pairs that an atom of its first site has, on average.", "With the same couplings, quantum spins S would have mean-field and Curie–Weiss temperatures (S + 1)/S times as large as these classical ones.", "The remaining notes are on the crystal's structure and ground state.", "r²SCAN can choose the wrong magnetic order, or give one to a crystal that really has none."], "caution": "Some of these results are doubtful; see the notes after them.", "structure": {"cell": {"a": 9.23, "b": 8.053, "c": 9.446, "beta": 113.19}, "sites": [["Ag", "8f", 0.116, 0.1781, 0.1255], ["Ge", "4e", 0, 0.8117, 0.25], ["F", "4e", 0, 0.2857, 0.25], ["F", "8f", 0.0865, 0.026, 0.8951], ["F", "8f", 0.0986, 0.3388, 0.895], ["F", "8f", 0.1682, 0.179, 0.6989]], "relaxed_in": "r²SCAN", "starting_structure": "a calculated one from the Alexandria database"}, "values": {"neel_temperature_K": null, "mean_field_temperature_K": null, "curie_weiss_temperature_K": 365, "model_keeps_the_order": false, "magnon_bandwidth_meV": null, "mean_spins_with_what_they_induce_μB": {"Ag": 0.5}, "chief_couplings": [{"pair": "Ag–Ag", "distance_Å": 3.75, "neighbours": 1, "spins": "parallel", "J_meV": 94.5}, {"pair": "Ag–Ag", "distance_Å": 3.8, "neighbours": 1, "spins": "opposed", "J_meV": 3.4}, {"pair": "Ag–Ag", "distance_Å": 4.21, "neighbours": 1, "spins": "opposed", "J_meV": -0.8}, {"pair": "Ag–Ag", "distance_Å": 4.83, "neighbours": 2, "spins": "parallel", "J_meV": 0.08}, {"pair": "Ag–Ag", "distance_Å": 5.27, "neighbours": 2, "spins": "opposed", "J_meV": 0.31}, {"pair": "Ag–Ag", "distance_Å": 5.53, "neighbours": 2, "spins": "opposed", "J_meV": -1.8}, {"pair": "Ag–Ag", "distance_Å": 5.75, "neighbours": 1, "spins": "opposed", "J_meV": 0.0}]}, "ground_state": {"method": "r²SCAN", "program": "dft", "energy_above_hull_meV_per_atom": 63, "magnetic_order": "antiferromagnetic", "kind_of_order_is_decided_in_this_method": false}, "notes_on_the_results": {"notes": ["The couplings are from the energies of collinear orders, with the relaxed crystal held. 13 runs were made, in cells of up to 40 atoms, of which 3 are left out, for moments that changed their sizes or directions. The k-meshes have 36 to 75 points.", "They are fitted to E = −Σ J e·e over pairs of unit vectors, so a positive J favours parallel spins. There are 7 couplings, out to 5.8 Å, which take in those of longer bonds. They have as many terms as there are energies, so nothing tests the fit. Divalent silver is like divalent copper, for which KCuF₃ came out over four times too warm, and it has hardly been tested here.", "All of one atom's couplings add up to: Ag +94.9 meV. In such a sum each counts as positive where it favours this order. In the model, parallel spins lie 0.29 meV per spin above this order, with the structure held.", "Cooled in UppASD, the model ends in a spiral or canted state, 0.52 meV per spin below this order. That gain is 1.1% of the cooled state's energy. In that state the Ag–Ag pairs at 3.80 Å that are opposed in this order have a mean cosine of −0.08, and the Ag–Ag pairs at 5.53 Å that are opposed in this order have a mean cosine of −0.12.", "In a classical Monte Carlo (UppASD) it is disordered even at a twenty-fifth of the 371 K of mean field, so no ordering temperature or magnons are given. Its couplings of over a twentieth of the strongest join the spins only into small groups.", "The remaining notes are on the crystal's structure and ground state.", "The crystal's relaxation moved far from the starting structure.", "The magnetic order is undecided, since the lowest states are too close to rank with confidence.", "The gap depends on the order: in r²SCAN and on the same k-points, another state, with a net moment of 1.0 μB per formula unit, has a gap that is 0.12 eV narrower.", "Where a spin is spread over several atoms, as here, the gap in r²SCAN was typically about half of HSE06's in our tests."]}, "run_times": {"this_property": ["r²SCAN single point, 11 runs (spin-polarised): from 14 s (20 atoms, 75 k-points) to 30 s (40 atoms, 36 k-points) on 16 vCPUs (AMD EPYC), summing to 4.2 min.", "r²SCAN single point, 4 runs (spin-polarised): from 40 s (20 atoms, 75 k-points) to 79 s (40 atoms, 36 k-points) on 16 vCPUs (AMD EPYC), summing to 3.6 min.", "UppASD, classical Heisenberg Monte Carlo temperature scan with the model's ground state (4 spins and 20 couplings per cell, supercells of some thousands of spins): 25 s on 16 vCPUs (Intel Xeon).", "Together these used 2.2 vCPU-hours."]}}